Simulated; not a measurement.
{"formula": "La5Ag3", "space_group": "P6_3/mcm", "property": "orbital make-up of the electronic states", "method": {"name": "r²SCAN, with Löwdin's projections of the states", "program": "our DFT code", "known_error": "In our tests on 61 crystals, our DFT code and VASP agreed within 0.05 eV on a centre and 1 point on a share nine times in ten, but another choice of orbitals often changes a share by 10 to 60% of itself, and typically moves a centre by 0.1 eV, or by 0.3 for an early metal's d and 0.7 for a metal's p."}, "notes": ["Our DFT code projects the states on free atoms' orbitals, made orthogonal by Löwdin's method, and our own script averages over energy, so counts and shares are approximate.", "A shell's centre is the mean energy of the middle 80% of its filled states, over all its element's atoms, and its marks are the means around their 10% and 90% points. Its count includes its share of the bonds, so a formally empty shell has one too.", "Energies are from the Fermi level, and states are counted down to −12 eV, or −17 for La 5d. A shell may have gaps between its marks, so its centre is a mean and needn't be a level. Weight in a distant band can pull a mark far out, and the centre too.", "Densities of states are of both spins, and are converged to about 5%, except beside narrow peaks and in dips. Those at the Fermi level are averaged over about 0.1 eV, so beside a steep edge they take in its tail.", "The rest of the states lies in shells that aren't named, such as most elements' outer s, or in no orbital, as between the atoms. Most metals' empty p shells aren't projected on, so their neighbours' counts and shares take in part of that weight.", "The d shell of La is wide enough to take in part of the neighbours' states, so its weight in the filled states and at the Fermi level can be too high.", "The f shell of La is empty in the free atom, so its count is mixed in from other states, and its weight in the filled states and at the Fermi level depends much on the projection."], "caution": "The crystal's structure or ground state is in some doubt; see the notes after the results.", "values": {"filled_shells": {"La 5d": {"electrons_per_atom": 2.3, "centre_eV": -1.24, "lower_mark_eV": -4.1, "upper_mark_eV": -0.2}, "La 4f": {"electrons_per_atom": 0.1, "centre_eV": -1.24, "lower_mark_eV": -5.1, "upper_mark_eV": -0.1}, "Ag 4d": {"electrons_per_atom": 9.7, "centre_eV": -5.23, "lower_mark_eV": -5.4, "upper_mark_eV": -5.0}}, "states_at_the_fermi_level_per_eV_per_atom": 1.15, "mean_states_per_eV_per_atom_in_ranges_from_the_fermi_level": {"−1.5 to 0 eV": 0.92, "−0.3 to 0 eV": 0.99, "0 to 0.3 eV": 1.29, "0 to 1.5 eV": 1.66}, "shares_at_the_fermi_level_percent": {"La 5d": 73, "La 4f": 8, "Ag 4d": 2, "the rest": 17}, "states_at_the_fermi_level_per_eV_per_atom_of_its_element": {"La 5d": 1.34, "La 4f": 0.14, "Ag 4d": 0.071}}, "structure": {"cell": {"a": 9.048, "c": 6.976}, "sites": [["La", "4d", "1/3", "2/3", 0], ["La", "6g", 0.2381, 0, 0.25], ["Ag", "6g", 0.5983, 0, 0.25]], "relaxed_in": "r²SCAN", "starting_structure": "a calculated one from the Alexandria database"}, "ground_state": {"method": "r²SCAN", "program": "our DFT code", "energy_above_hull_meV_per_atom": 45, "magnetic_order": "none"}, "notes_on_the_results": {"notes": ["Within 1.5 eV of the Fermi level the density of states, per eV and atom and averaged over about 0.1 eV, is highest (2.93) at the upper end of that range. Within 1.5 eV of the Fermi level it is lowest (0.55) at the lower end of that range.", "The remaining notes are on the crystal's structure and ground state.", "Another structure of this formula, one from Alexandria in space group P4/mmm, lies 39 meV per atom below the crystal."]}, "run_times": {"this_property": ["Our DFT code, r²SCAN single point with density of states (16 atoms, 5×5×5 k-mesh, 810-point k-mesh for the density of states): 82 s on 16 vCPUs (Intel Xeon)."]}}